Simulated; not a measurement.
{"formula": "UBr4F", "space_group": "I4/m", "property": "band gap", "method": {"name": "HSE06, without phonons or spin–orbit coupling", "program": "dft", "known_error": "We have no test on such magnets, and in our tests on four magnetic dioxides of actinides HSE06 missed the measured gap by 0.3 eV on average."}, "notes": ["Whether the gap is direct is judged in the zone of the magnetic cell, which is twice as large as the crystal's primitive cell and folds its bands.", "Spin–orbit coupling, which is left out, splits a partly filled f shell, and may change this gap markedly.", "The remaining notes are on the crystal's structure and ground state.", "A partly filled 5f shell has several states in r²SCAN, and a calculation can end in one that is up to 0.1 eV per atom above the lowest, with another gap and another ranking of the magnetic orders.", "The ground state's moments on uranium are the spins alone, without the orbital moments that spin–orbit coupling brings. The real moments on uranium, and their order, may be quite different, or they may vanish.", "r²SCAN puts the filled 5f levels of uranium too high and the empty ones too low, so the real gap may be much wider than r²SCAN's, as it was by 1.5 to 2 eV in our tests of three dioxides.", "r²SCAN+rVV10 can choose the wrong magnetic order, or give one to a crystal that really has none."], "values": {"band_gap_eV": 2.72, "gap_type": "indirect", "least_direct_gap_eV": 2.78, "band_gap_with_spin_orbit_eV": null}, "structure": {"cell": {"a": 9.268, "c": 4.458}, "sites": [["U", "2a", 0, 0, 0], ["Br", "8h", 0.0746, 0.2742, 0], ["F", "2b", 0, 0, 0.5]], "relaxed_in": "r²SCAN+rVV10", "starting_structure": "a calculated one, made by putting other elements into a structure from the Materials Project or the Crystallography Open Database and relaxing it with the learned potential PET-OMat"}, "ground_state": {"method": "r²SCAN+rVV10", "program": "dft", "energy_above_hull_meV_per_atom": 9, "band_gap_eV": 1.58, "band_gap_with_spin_orbit_eV": 1.21, "magnetic_order": "antiferromagnetic"}, "notes_on_the_results": {"notes": ["HSE06 with spin–orbit coupling isn't set up here for magnets. The change that the coupling makes in r²SCAN+rVV10 would leave a gap of 2.35 eV, but what it does to this partly filled shell there needn't hold in HSE06."]}, "run_times": {"this_property": ["HSE06 single point with band energies, 2 runs (12 atoms, 18 k-points, bands at 7 k-points, spin-polarised): 5.2 to 6.1 min each on 16 vCPUs.", "PBEsol+U single point, 2 runs (12 atoms, 12 k-points, spin-polarised): 11 to 16 s each on 4 vCPUs (Intel Xeon).", "PBEsol+U search for the lowest filling of the orbitals (12 atoms, 12 k-points, spin-polarised, light settings): 41 s on 4 vCPUs (Intel Xeon).", "Together these used 3.1 vCPU-hours."]}}